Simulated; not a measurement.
{"formula": "RaHfAs2", "space_group": "R-3m", "property": "relaxed structure and formation energy", "method": {"name": "r²SCAN+rVV10", "program": "dft", "known_error": "On compounds with a large volume per atom in our tests, it missed measured formation enthalpies by 0.06 eV per atom and volumes by 1.7% on average."}, "notes": ["A learned potential took the relaxation's first steps, and DFT finished it. No distortion of lower symmetry was looked for, except any that an order of spins or orbitals brings, so the crystal may be unstable against one.", "The values with spin–orbit coupling rest on a further run, with no atom moved. All the others leave it out.", "The hull is built from a list of measured and predicted phases of these elements, in the same method. Most of those were relaxed by a learned potential and then loosely by DFT, which in a few left the potential's cell as it was.", "In our tests the cohesive energies of 22 transition metals missed by 0.4 eV per atom on average, and a compound carries its elements' errors in proportion.", "The states at the Fermi level are averaged over about 0.1 eV.", "The formation energy is relative to bcc Ra, hcp Hf and grey As.", "Our list of phases has no other structure of this formula, so none was compared.", "Nearly all the compounds of Ra from which the hull is built are copies of like elements' compounds, so a missing competing phase is likelier than usual.", "Radium has no stable isotope, so this crystal is radioactive."], "structure": {"cell": {"a": 4.093, "c": 22.644}, "sites": [["Ra", "3a", 0, 0, 0], ["Hf", "3b", 0, 0, 0.5], ["As", "6c", 0, 0, 0.2302]], "relaxed_in": "r²SCAN+rVV10", "before_relaxation": {"source": "a guess, made by putting other elements into another crystal's structure, with its cell estimated from like compounds, by learned potentials and a fit to DFT's volumes", "space_group": "R-3m", "cell": {"a": 4.094, "c": 22.952}, "sites": [["Ra", "3a", 0, 0, 0], ["Hf", "3b", 0, 0, 0.5], ["As", "6c", 0, 0, 0.2295]]}}, "values": {"formation_energy_eV_per_atom": -1.169, "energy_above_hull_meV_per_atom": 24, "cohesive_energy_eV_per_atom": 4.79, "band_gap_eV": 0.0, "states_at_fermi_level_per_eV_per_atom": 0.13, "unenhanced_sommerfeld_coefficient_mJ_per_K2_per_mol_of_atoms": 0.32, "density_g_per_cm3": 8.4, "volume_Å3_per_atom": 27.38, "magnetic_order": "none", "formation_energy_with_spin_orbit_eV_per_atom": -1.172, "band_gap_with_spin_orbit_eV": 0.0, "states_at_fermi_level_with_spin_orbit_per_eV_per_atom": 0.14, "dimensions_of_bonding": 3, "is_polar": false, "nearest_neighbours_Å": {"Hf–As": 2.77, "Ra–As": 3.32}, "neighbours": {"Ra": "6 As at 3.32 Å [RaAs₆ octahedron, angles 76 to 104°]", "Hf": "6 As at 2.77 Å [HfAs₆ octahedron, angles 85 to 95°]", "As": "3 Hf at 2.77 Å and 3 Ra at 3.32 Å"}, "lowest_mixture_of_other_formulas": [{"formula": "Ra2HfAs3", "space_group": "Cmcm", "share_of_atoms": 0.75, "formation_energy_eV_per_atom": -1.2, "structure_is_by_analogy": true}, {"formula": "HfAs", "space_group": "P6_3/mmc", "share_of_atoms": 0.25, "formation_energy_eV_per_atom": -1.174, "structure_is_from": "the Materials Project"}], "energy_above_that_mixture_meV_per_atom": 24}, "notes_on_the_results": {"notes": ["Through its 6 As, Ra shares edges with 6 Ra and 6 Hf, and corners with 6 Hf. Through its 6 As, Hf shares edges with 6 Ra and 6 Hf, and corners with 6 Ra.", "The relaxed crystal is itself among the listed phases, one built by analogy with a form of BaHfAs₂.", "No moments survive from a start with parallel spins.", "It has no gap, as the valence and conduction bands overlap, by at least 0.62 eV.", "With spin–orbit coupling it has no gap, as the valence and conduction bands overlap by at least 0.76 eV. Without it there is none, as they overlap by at least 0.62 eV. The two overlaps come from different k-points, so a change in them needn't all be the coupling's."]}, "run_times": {"relaxation_and_ground_state": ["The learned potential PET-MAD, first guess at the structure, which DFT may not use (4 atoms): 12 s on 4 vCPUs (Intel Xeon).", "r²SCAN+rVV10 single point, 3 runs (4 atoms): from 12 s (338 k-points, light settings) to 29 s (100 k-points, spin-polarised) on 4 vCPUs (Intel Xeon), summing to 64 s.", "r²SCAN+rVV10 relaxation (4 atoms, 392 k-points, 6 steps): 77 s on 4 vCPUs (Intel Xeon).", "r²SCAN+rVV10 relaxation (4 atoms, 2,048 k-points, 5 steps): 61 s on 16 vCPUs (Intel Xeon).", "r²SCAN+rVV10 single point with band energies, 2 runs (4 atoms, 400 k-points): 17 s (bands at 9 k-points) and 32 s (bands at 213 k-points) on 4 vCPUs (Intel Xeon).", "r²SCAN+rVV10 single point with band energies (4 atoms, 400 k-points, bands at 739 k-points): 16 s on 16 vCPUs (AMD EPYC).", "r²SCAN+rVV10 single point with density of states (4 atoms, 1,372 k-points): 74 s on 4 vCPUs (Intel Xeon).", "r²SCAN+rVV10+SOC single point with density of states (4 atoms, 1,372 k-points): 67 s on 16 vCPUs (Intel Xeon).", "r²SCAN+rVV10+SOC single point with band energies (4 atoms, 1,372 k-points, bands at 9 k-points): 58 s on 16 vCPUs (Intel Xeon).", "Together these used 72 vCPU-minutes."]}}